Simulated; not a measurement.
{"formula": "La6Sn2BiSe3", "space_group": "C2/m", "property": "electric field gradients and quadrupole couplings", "method": {"name": "r²SCAN+rVV10", "program": "dft", "known_error": "In our tests on 74 crystals, 83 quadrupole couplings of various elements lay typically 10% from the measured ones, and within 25% four times in five, though small ones can be far off."}, "notes": ["The gradients are for atoms at rest. Vzz is the tensor's principal value of largest size. A coupling is the size of eQVzz/h, for the isotope's tabulated quadrupole moment Q (Stone, IAEA, INDC(NDS)-0833, 2021, and for Bi arXiv:2503.19488). A site's number counts its element's sites in the structure's order. The gradients are calculated with harder PAW data than usual, which can change the gradients at elements other than Bi by about a tenth.", "Spin–orbit coupling is left out, which can move the gradients at and beside Sn and Bi. In our tests it moved some heavy elements' by next to nothing, and Bi's in Bi₂Se₃ by over half."], "caution": "Some of these results are doubtful; see the notes after them.", "structure": {"cell": {"a": 19.522, "b": 4.513, "c": 8.953, "beta": 102.37}, "sites": [["La", "4i", 0.1659, 0, 0.5864], ["La", "4i", 0.1701, 0, 0.0828], ["La", "4i", 0.4998, 0, 0.2589], ["Sn", "4i", 0.3338, 0, 0.6676], ["Bi", "2a", 0, 0, 0], ["Se", "2c", 0, 0, 0.5], ["Se", "4i", 0.3345, 0, 0.1663]], "relaxed_in": "r²SCAN+rVV10", "starting_structure": "a calculated one from the Alexandria database"}, "values": {"sites": {"La1": {"Vzz_1e21_V_per_m2": 1.82, "asymmetry": 0.02, "isotope": "139La", "quadrupole_coupling_size_MHz": 9.08, "highest_NQR_line_MHz": 1.95}, "La2": {"Vzz_1e21_V_per_m2": 2.42, "asymmetry": 0.54, "isotope": "139La", "quadrupole_coupling_size_MHz": 12.0, "highest_NQR_line_MHz": 2.5}, "La3": {"Vzz_1e21_V_per_m2": -2.43, "asymmetry": 0.61, "isotope": "139La", "quadrupole_coupling_size_MHz": 12.1, "highest_NQR_line_MHz": 2.49}, "Sn": {"Vzz_1e21_V_per_m2": 0.77, "asymmetry": 0.08}, "Bi": {"Vzz_1e21_V_per_m2": 5.48, "asymmetry": 0.51, "Vzz_axis": "at 54° to its shortest bond (to La)", "isotope": "209Bi", "quadrupole_coupling_size_MHz": 55.9, "highest_NQR_line_MHz": 9.11}, "Se1": {"Vzz_1e21_V_per_m2": -3.26, "asymmetry": 0.23}, "Se2": {"Vzz_1e21_V_per_m2": -3.32, "asymmetry": 0.07}}}, "ground_state": {"method": "r²SCAN+rVV10", "program": "dft", "energy_above_hull_meV_per_atom": 27, "magnetic_order": "none"}, "notes_on_the_results": {"notes": ["By Löwdin's projections, Bi's p orbital along the axis of Vzz holds 1.28 electrons, and the two across it 1.27 each on average. These counts move charge from anions to cations, so they compare only between sites with like neighbours, and to about 0.03 electron. In our tests an imbalance of under 0.2 electron followed the gradient poorly.", "At La1, La2, La3, Sn, Se1 and Se2, a coarser mesh of k-points may change the gradient by up to a quarter, or by 0.04 × 10²¹ V/m² where it is small."]}, "run_times": {"this_property": ["r²SCAN+rVV10 single point with electric field gradients, 2 runs (12 atoms, 800 eV cutoff): 78 s (270 k-points) and 2.7 min (588 k-points) on 16 vCPUs (AMD EPYC).", "r²SCAN+rVV10 single point (12 atoms, 270 k-points): 29 s on 16 vCPUs (AMD EPYC).", "Together these used 71 vCPU-minutes."]}}